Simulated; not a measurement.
{"formula": "Zr6CoCu", "space_group": "I4/mmm", "property": "relaxed structure and formation energy", "method": {"name": "r²SCAN", "program": "dft", "known_error": "On magnetic metals in our tests, it missed measured formation enthalpies by 0.08 eV per atom and volumes by 2% on average. Its competing phases and elements may have used any of our builds. Put on one zero, their energies agreed within 0.13 meV per atom in nine of ten, but about one magnetic run in fifty ended in another state."}, "notes": ["A learned potential took the relaxation's first steps, and DFT finished it. No distortion of lower symmetry was looked for, except any that an order of spins or orbitals brings, so the crystal may be unstable against one.", "The hull is built from a list of measured and predicted phases of these elements, in the same method. Most of those were relaxed by a learned potential and then loosely by DFT, which in a few left the potential's cell as it was.", "In our tests the cohesive energies of 22 transition metals missed by 0.4 eV per atom on average, and a compound carries its elements' errors in proportion.", "The states at the Fermi level are averaged over about 0.1 eV.", "A label such as Zr1 counts that element's sites, in the structure's order.", "The formation energy is relative to ω-Zr (lower in r²SCAN than its usual form), ferromagnetic fcc Co (lower in r²SCAN than its usual form) and fcc Cu.", "Our list of phases has no other structure of this formula, so none was compared.", "r²SCAN puts the magnetic metals Cr, Fe and Co too low in energy beside many of their compounds, so one that has been made can seem unstable, most of all where that element is among its competing phases. In our tests, the formation energies of CoSb, Co₂P, Zr₂Co, HfCo₂, FeGe, FeSi and Cr₃Si lay about 0.1 to 0.2 eV per atom above measured ones, but those of Pt's alloys with Cr or Fe (CrPt₃, FePt, FePt₃ and Fe₃Pt) lay about as far below.", "r²SCAN can give a metal moments that are too large, or that the real one lacks, and can choose the wrong order."], "structure": {"cell": {"a": 4.554, "c": 15.442}, "sites": [["Zr", "4e", 0, 0, 0.2497], ["Zr", "8g", 0, 0.5, 0.1071], ["Co", "2a", 0, 0, 0], ["Cu", "2b", 0, 0, 0.5]], "relaxed_in": "r²SCAN", "before_relaxation": {"source": "a calculated one from the Alexandria database", "space_group": "I4/mmm", "cell": {"a": 4.573, "c": 15.299}, "sites": [["Zr", "4e", 0, 0, 0.2499], ["Zr", "8g", 0, 0.5, 0.107], ["Co", "2a", 0, 0, 0], ["Cu", "2b", 0, 0, 0.5]]}}, "values": {"formation_energy_eV_per_atom": -0.096, "energy_above_hull_meV_per_atom": 31, "cohesive_energy_eV_per_atom": 5.44, "band_gap_eV": 0.0, "states_at_fermi_level_per_eV_per_atom": 0.69, "unenhanced_sommerfeld_coefficient_mJ_per_K2_per_mol_of_atoms": 1.62, "density_g_per_cm3": 6.95, "volume_Å3_per_atom": 20.01, "magnetic_order": "ferromagnetic", "kind_of_order_is_decided_in_this_method": true, "net_moment_μB_per_formula_unit": 1.07, "dimensions_of_bonding": 3, "is_polar": false, "nearest_neighbours_Å": {"Zr–Co": 2.81, "Zr–Cu": 2.81, "Zr–Zr": 3.17}, "neighbours": {"Zr1": "12 Zr (8 at 3.17 and 4 at 3.22 Å) [cuboctahedron]", "Zr2": "2 Co at 2.81 Å, 2 Cu at 2.81 Å and 9 Zr (4 at 3.17, 4 at 3.22 and 1 at 3.31 Å)", "Co": "8 Zr at 2.81 Å and 4 Cu at 3.22 Å", "Cu": "8 Zr at 2.81 Å and 4 Co at 3.22 Å"}, "lowest_mixture_of_other_formulas": [{"formula": "Zr2Cu", "space_group": "I4/mmm", "share_of_atoms": 0.375, "formation_energy_eV_per_atom": -0.128, "structure_is_from": "the Materials Project"}, {"formula": "Zr", "share_of_atoms": 0.375}, {"formula": "ZrCo", "space_group": "Pm-3m", "share_of_atoms": 0.25, "formation_energy_eV_per_atom": -0.318, "structure_is_from": "the Materials Project"}], "energy_above_that_mixture_meV_per_atom": 31}, "run_times": {"relaxation_and_ground_state": ["The learned potential PET-OMat, first guess at the structure, which DFT may not use (8 atoms): 12 s on 4 vCPUs (AMD EPYC).", "r²SCAN single point, 5 runs (8 atoms): from 10 s (288 k-points, light settings) to 35 s (576 k-points, spin-polarised) on 4 vCPUs (AMD EPYC), summing to 94 s.", "r²SCAN single point, 5 runs (spin-polarised): from 14 s (16 atoms, 144 k-points, light settings) to 67 s (32 atoms, 144 k-points, light settings) on 16 vCPUs, summing to 2.4 min.", "r²SCAN relaxation (8 atoms, 243 k-points, spin-polarised, 5 steps): 15 s on 16 vCPUs (AMD EPYC).", "r²SCAN single point with band energies (8 atoms, 576 k-points, bands at 128 k-points, spin-polarised): 16 s on 16 vCPUs (AMD EPYC).", "Together these used 53 vCPU-minutes."]}}